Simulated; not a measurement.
{"formula": "Na4Y3MoO8", "space_group": "R-3m", "property": "relaxed structure and formation energy", "method": {"name": "r²SCAN+U (U = 2.7 eV on Mo)", "program": "our DFT code", "known_error": "On oxides and halides with a U in our tests, it missed measured formation enthalpies by 0.03 eV per atom and volumes by 1% on average. Its competing phases and elements may have used any of our builds. Put on one zero, their energies agreed within 0.13 meV per atom in nine of ten, but about one magnetic run in fifty ended in another state."}, "notes": ["A learned potential took the relaxation's first steps, and DFT finished it. No distortion of lower symmetry was looked for, except any that an order of spins or orbitals brings, so the crystal may be unstable against one.", "The hull is built from a list of measured and predicted phases of these elements, in the same method. Most of those were relaxed by a learned potential and then loosely by DFT, which in a few left the potential's cell as it was.", "The energies of the metals with a U, and of O₂, F₂ and Cl₂, each have a shift that is fitted to measured formation enthalpies.", "A label such as Na1 counts that element's sites, in the structure's order.", "The formation energy is relative to bcc Na, hcp Y (ferromagnetic in r²SCAN, unlike the real metal; the moments lower that metal by about 40 meV per Y atom), Mo's fitted energy and O₂'s fitted energy.", "Our list of phases has no other structure of this formula, so none was compared.", "In r²SCAN+U, our DFT code puts Mo₂O₃, of which our lists have no measured sample, 0.2 eV per Mo below a mixture of Mo and MoO₂, with the metal at its fitted energy. VASP, whose U acts on other orbitals, puts it 0.1 eV above. So the energy of a reaction in which trivalent Mo changes its valence is unsure by a few tenths of an eV per Mo, which can bear on the energy above the hull. The U also works against Mo–Mo bonds, and removes the pairs of MoO₂'s measured structure.", "The gap in r²SCAN+U may be too narrow, but a U on Mo or W can also open a gap in a crystal that is really a metal.", "r²SCAN+U can choose the wrong magnetic order, or give one to a crystal that really has none."], "values": {"formation_energy_eV_per_atom": -2.814, "energy_above_hull_meV_per_atom": 26, "band_gap_eV": 3.48, "density_g_per_cm3": 4.57, "volume_Å3_per_atom": 13.25, "magnetic_order": "antiferromagnetic", "kind_of_order_is_decided_in_this_method": true, "net_moment_μB_per_formula_unit": 0.0, "dimensions_of_bonding": 3, "is_polar": false, "nearest_neighbours_Å": {"Mo–O": 2.21, "Y–O": 2.26, "Na–O": 2.47}, "neighbours": {"Na1": "6 O at 2.53 Å [NaO₆ octahedron, angles 85 to 95°]", "Na2": "6 O (4 at 2.47 and 2 at 2.49 Å) [NaO₆ octahedron, angles 82 to 98°]", "Y": "6 O (2 at 2.26 and 4 at 2.28 Å) [YO₆ octahedron, angles 82 to 98°]", "Mo": "6 O at 2.21 Å [MoO₆ octahedron, angles 85 to 95°]", "O1": "3 Y at 2.26 Å and 3 Na at 2.49 Å", "O2": "1 Mo at 2.21 Å, 2 Y at 2.28 Å and 3 Na (2 at 2.47 and 1 at 2.53 Å)"}, "shortest_distances_of_other_pairs_Å": {"Na–Na": 3.34, "Y–Y": 3.34, "Y–Mo": 3.34, "Na–Y": 3.35, "Na–Mo": 3.35}, "lowest_mixture_of_other_formulas": [{"formula": "NaYO2", "space_group": "C2/c", "share_of_atoms": 0.75, "formation_energy_eV_per_atom": -3.127, "structure_is_from": "the Materials Project"}, {"formula": "NaMoO2", "space_group": "R-3m", "share_of_atoms": 0.25, "formation_energy_eV_per_atom": -1.982, "structure_is_from": "the Materials Project"}], "energy_above_that_mixture_meV_per_atom": 26}, "structure": {"cell": {"a": 6.684, "c": 16.432}, "sites": [["Na", "3a", 0, 0, 0], ["Na", "9e", 0.5, 0, 0], ["Y", "9d", 0.5, 0, 0.5], ["Mo", "3b", 0, 0, 0.5], ["O", "6c", 0, 0, 0.238], ["O", "18h", 0.1622, 0.8378, 0.5711]], "relaxed_in": "r²SCAN+U (U = 2.7 eV on Mo)", "before_relaxation": {"source": "a calculated one from the Alexandria database", "space_group": "R-3m", "cell": {"a": 6.757, "c": 16.725}, "sites": [["Na", "3a", 0, 0, 0], ["Na", "9e", 0.5, 0, 0], ["Y", "9d", 0.5, 0, 0.5], ["Mo", "3b", 0, 0, 0.5], ["O", "6c", 0, 0, 0.2374], ["O", "18h", 0.1628, 0.8372, 0.5708]]}}, "notes_on_the_results": {"notes": ["Through its 6 O, Na1 shares edges with 6 Na and 6 Y, and corners with 6 Mo. Through its 6 O, Na2 shares edges with 6 Na, 4 Y and 2 Mo, and corners with 6 Y. Through its 6 O, Y shares edges with 6 Na, 4 Y and 2 Mo, and corners with 6 Na. Through its 6 O, Mo shares edges with 6 Na and 6 Y, and corners with 6 Na.", "Occupations of the d shells' natural orbitals, out of 1 for each spin, with U = 2.7 eV on Mo: Mo, majority 0.99, 0.98 × 2, 0.30 × 2 and minority 0.25 × 2, 0.11 × 2, 0.10.", "Whether the band gap is direct is left open, since the calculated cell, of 32 atoms, is nearly 8 copies of a smaller one, whose bands it folds together."]}, "run_times": {"relaxation_and_ground_state": ["The learned potential PET-MAD, first guess at the structure, which DFT may not use (16 atoms): 10 s on 4 vCPUs (Intel Xeon).", "Our DFT code, r²SCAN+U single point, 4 runs (spin-polarised): from 9 s (16 atoms, 50 k-points) to 16 s (32 atoms, 25 k-points, light settings) on 4 vCPUs (Intel Xeon), summing to 48 s.", "Our DFT code, r²SCAN+U single point, 4 runs (spin-polarised): from 19 s (32 atoms, 32 k-points, light settings) to 49 s (32 atoms, 108 k-points) on 16 vCPUs (Intel Xeon), summing to 1.8 min.", "Our DFT code, r²SCAN+U relaxation (16 atoms, 50 k-points, spin-polarised, 6 steps): 10 s on 16 vCPUs (Intel Xeon).", "Our DFT code, r²SCAN+U single point (16 atoms, 50 k-points, light settings): 8 s on 4 vCPUs (Intel Xeon).", "Our DFT code, r²SCAN+U single point with band energies, 2 runs (32 atoms, 108 k-points, spin-polarised): 64 s (bands at 15 k-points) and 2.1 min (bands at 64 k-points) on 16 vCPUs (Intel Xeon).", "Together these used 87 vCPU-minutes."]}}